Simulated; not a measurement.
{"material": "ScAs on CdZnTe₂(001)", "family": "semiconductors under one contact", "design": {"semiconductor": "CdZnTe2", "face": "(001)", "contact": "ScAs"}, "name": "ScAs on CdZnTe₂(001)", "semiconductor": "CdZnTe2", "semiconductor_face": "(001)", "contact": "ScAs", "contact_structure": "rock salt", "contact_space_group": "Fm-3m", "spin": "none, so any magnetic order is left out", "terminating_element": null, "segregated_element": null, "method": "Periodic cells of alternating semiconductor and contact, each with two interfaces and its own orientation of the contact, which takes the strain. The learned potential PET-MAD chose each cell's endings and arrangement. Our DFT code then relaxed all but the semiconductor's middle in r²SCAN (PAW, 480 eV). A barrier joins r²SCAN's Fermi level to the bulk's HSE06 band edges through the electrostatic potential in that middle, with spin–orbit coupling in the valence edge. It and the interface energy are means of the cell's two interfaces. The interface energy is against the bulk semiconductor and the strained contact, whose strain energy is the learned potential's, at the chemical potentials given, which are in the middle of any range that is left free, and against the pure element for any added atoms. That with no reservoir has each cell at the potentials that favour it least, of those that the two crystals allow with the difference between the two mixed elements held as given. A relaxation has settled once its forces are under 0.12 eV/Å and the next step promises under 0.03 eV, or once they are under 0.35 eV/Å and two steps have gained under 0.03 eV.", "check_against_measurements": {"summary": "The calculated electron barriers were compared with 84 published values, for cleanly laid metals and a few silicides on 16 semiconductors, and their difference between two semiconductors under one contact was 0.42 eV off (root mean square), or 0.38 eV without two partly finished cases. Diamond, SiC, GaN and ZnO were then set aside, as their barriers had been 0.6 to 1.2 eV off in separate checks of changing the contact, and on the other eleven it was 0.30 eV off, against 0.58 eV for predicting none, with barriers that were 0.16 eV too low on average, and nearly 0.4 eV on ZnS, ZnTe and CdTe. The difference between two contacts on one III–V crystal was worse than predicting none, and so was that between two nitrides or other such compounds on Si or Ge. On Ge, counting a later comparison, six of the seven contacts that were calculated under 0.35 eV measure 0.49 to 0.60. The ordered alloys, InAs, GaSb, AlSb, AlP, BP, BAs, BeTe, CdSe, the polar faces of CdS, compound contacts on any of these but Si and Ge, hole barriers, interface energies and the effect of changing the face are unchecked.", "properties": {"electron barrier": {"bar": "missed, with an error in a change of 0.42 eV, against a bar of 0.40 and 1.50 for predicting no change, once two partly finished cases are counted", "least_change_taken_as_resolved": "0.45 eV"}}, "failed": {"a barrier's change between two contacts on one III–V crystal": "an error in a change of 0.22 eV, against a bar of 0.40 and 0.17 for predicting no change", "a barrier's change between two nitrides or other such compounds on Si or Ge": "an error in a change of 0.36 eV, against a bar of 0.40 and 0.26 for predicting no change"}}, "notes": ["arsenic's chemical potential is against its layers as r²SCAN relaxed them, which lie much further apart than in grey arsenic", "every interface is clean and at 0 K; the search lets the outer 3 to 4 Å of each crystal mix, which for a reactive metal can take up most or all of the contact, as that may be only 11 Å thick", "the search is short and can miss the lowest arrangement, and the barriers have no image lowering or band bending", "the k-mesh is shifted to leave out the zone's centre, so states at a band's very edge aren't sampled; a negative barrier means that the Fermi level lies in the band, and its size is rough", "VASP supplied the band edges' small steps from the k-mesh to the true extrema, and the spin–orbit shift", "the two mixed elements' chemical potentials differ as the energies of formation of CdTe and ZnTe do, or as nearly as the contact allows", "CdZnTe₂ is an ordered crystal, which stands for the alloy with equal parts", "a parent compound's calculated gap is 0.2 to 0.4 eV too narrow, so this crystal's is probably narrower than the real alloy's"], "caution": "Some of these results are doubtful; see the notes after them.", "electron_barrier_eV": 0.42, "hole_barrier_eV": 1.06, "hse06_band_gap_eV": 1.48, "interface_energy_J_per_m2": 0.23, "interface_energy_with_no_reservoir_J_per_m2": 1.7, "values_are": "means over the cells", "cells_without_a_result": 0, "barrier_standard_error_eV": 0.49, "barrier_standard_error_is": "from the difference between a cell's two interfaces", "chemical_potentials_against_the_elements_eV": {"Cd": -0.56, "Zn": -0.56, "Te": -0.56, "Sc": -1.61, "As": -1.61}, "cells": [{"contact_face": "(100)", "contact_strains_percent": [3.2, 3.2], "area_angstrom2": 79.8, "formula": "As24Cd16Sc31Te37Zn16", "electron_barrier_eV": 0.29, "hole_barrier_eV": 1.19, "interface_energy_J_per_m2": 0.25, "rough_electron_barriers_at_the_semiconductors_upper_and_lower_faces_from_the_field_in_its_middle_eV": [0.06, 0.51], "k_mesh": [4, 4, 1], "largest_force_eV_per_angstrom": 0.041, "relaxation_settled": true, "thickest_mixed_layer_angstrom": 2.6, "contact_atoms": 55, "contact_atoms_over_3.6_angstrom_from_the_semiconductors": 36, "structure_from_the_learned_potential": {"lattice_angstrom": [[8.936, 0.0, 0.0], [0.0, 8.936, 0.0], [-3.824, 2.204, 43.086]], "species": ["As", "As", "As", "Sc", "Sc", "As", "As", "Sc", "Sc", "Sc", "Sc", "Sc", "Sc", "Sc", "Sc", "As", "Te", "Te", "Te", "Te", "Cd", "Cd", "Cd", "Cd", "Te", "Te", "Te", "Te", "Zn", "Zn", "Zn", "Zn", "Te", "Te", "Te", "Te", "Cd", "Cd", "Cd", "Cd", "Te", "Te", "Te", "Te", "Zn", "Zn", "Zn", "Zn", "Te", "Te", "Te", "Te", "Cd", "Cd", "Cd", "Cd", "Te", "Te", "Te", "Te", "Zn", "Zn", "Zn", "Zn", "Te", "Te", "Te", "Te", "Cd", "Cd", "Cd", "Cd", "Te", "Te", "Te", "Te", "Zn", "Zn", "Zn", "Te", "Te", "Te", "Sc", "Zn", "Te", "Te", "As", "Sc", "As", "Sc", "As", "Sc", "Sc", "Sc", "As", "Sc", "As", "Sc", "Sc", "As", "Sc", "Sc", "As", "As", "Sc", "As", "Sc", "As", "Sc", "As", "Sc", "As", "Sc", "As", "Sc", "As", "Sc", "As", "Sc", "As", "Sc", "As", "Sc", "As"], "cartesian_positions_angstrom": [[7.987, 1.659, -16.464], [0.823, 7.064, -16.453], [4.412, 8.826, -16.459], [5.298, 2.578, -16.477], [8.872, 4.363, -16.473], [2.621, 3.46, -16.399], [6.187, 5.245, -16.392], [7.086, 7.907, -16.474], [1.744, 0.813, -16.47], [3.508, 6.126, -16.441], [8.006, 1.671, -13.917], [4.37, 8.669, -13.902], [0.965, 7.035, -13.893], [2.636, 3.686, -13.737], [6.046, 5.23, -13.731], [3.513, 6.206, -13.593], [8.824, 4.384, -13.492], [5.27, 2.455, -13.415], [7.118, 7.918, -13.289], [1.762, 0.834, -13.262], [2.523, 5.633, -10.993], [2.199, 2.895, -10.785], [6.739, 6.072, -10.775], [6.519, 3.349, -10.754], [0.195, 6.682, -9.44], [8.798, 2.225, -9.379], [4.469, 6.742, -9.258], [4.435, 2.212, -9.215], [0.003, -0.035, -7.889], [0.009, 4.475, -7.876], [4.467, 0.002, -7.767], [4.464, 4.486, -7.8], [6.702, 8.936, -6.376], [6.702, 4.468, -6.376], [2.234, 0.0, -6.376], [2.234, 4.468, -6.376], [6.702, 6.702, -4.653], [6.702, 2.234, -4.653], [2.234, 6.702, -4.653], [2.234, 2.234, -4.653], [8.936, 6.702, -2.929], [0.0, 2.234, -2.929], [4.468, 6.702, -2.929], [4.468, 2.234, -2.929], [0.0, 0.0, -1.464], [0.0, 4.468, -1.464], [4.468, 0.0, -1.464], [4.468, 4.468, -1.464], [6.702, 8.936, 0.0], [6.702, 4.468, 0.0], [2.234, 0.0, 0.0], [2.234, 4.468, 0.0], [6.702, 6.702, 1.724], [6.702, 2.234, 1.724], [2.234, 6.702, 1.724], [2.234, 2.234, 1.724], [8.936, 6.702, 3.447], [0.0, 2.234, 3.447], [4.468, 6.702, 3.447], [4.468, 2.234, 3.447], [0.0, 0.0, 4.912], [0.0, 4.468, 4.912], [4.468, 0.0, 4.912], [4.468, 4.468, 4.912], [6.702, 8.936, 6.376], [6.702, 4.468, 6.376], [2.234, 0.0, 6.376], [2.234, 4.468, 6.376], [6.826, 6.699, 8.086], [6.855, 2.232, 8.052], [2.054, 6.675, 8.137], [2.169, 2.246, 8.031], [4.5, 2.272, 9.638], [8.864, 6.945, 9.968], [0.068, 2.129, 9.914], [4.488, 6.57, 9.811], [-0.137, 4.574, 10.894], [4.041, 8.925, 10.733], [4.54, 4.321, 11.311], [2.128, 4.613, 12.638], [2.552, 0.49, 12.798], [6.741, 3.707, 12.747], [0.303, 2.389, 12.858], [2.015, 7.032, 13.575], [5.939, 0.254, 15.453], [7.795, 5.816, 15.598], [0.527, 2.146, 15.604], [6.785, 3.077, 15.754], [4.181, 3.856, 15.766], [3.163, 1.277, 15.806], [2.389, 7.444, 15.899], [1.652, 4.712, 15.86], [4.911, 6.438, 16.017], [8.782, 8.478, 16.039], [6.844, 2.998, 18.458], [0.564, 2.138, 18.509], [3.252, 1.189, 18.476], [4.172, 3.846, 18.532], [5.928, 0.334, 18.558], [1.47, 4.763, 18.518], [7.755, 5.676, 18.598], [2.357, 7.435, 18.617], [5.061, 6.574, 18.566], [8.616, 8.384, 18.581], [8.627, 8.362, 21.272], [4.161, 3.878, 21.229], [5.05, 6.56, 21.26], [0.581, 2.1, 21.216], [1.481, 4.762, 21.238], [5.939, 0.318, 21.226], [6.837, 2.992, 21.218], [2.367, 7.456, 21.269], [3.259, 1.209, 21.222], [7.732, 5.672, 21.256], [5.944, 0.313, 23.928], [1.479, 4.775, 23.952], [2.366, 7.455, 23.964], [6.842, 2.993, 23.949], [7.734, 5.673, 23.957], [3.261, 1.199, 23.95], [4.161, 3.878, 23.922], [8.62, 8.352, 23.968], [0.584, 2.094, 23.92], [5.05, 6.566, 23.954]]}, "structure_relaxed_in_r2scan": {"lattice_angstrom": [[8.936, 0.0, 0.0], [0.0, 8.936, 0.0], [-3.823, 2.201, 43.079]], "species": ["As", "As", "As", "Sc", "Sc", "As", "As", "Sc", "Sc", "Sc", "Sc", "Sc", "Sc", "Sc", "Sc", "As", "Te", "Te", "Te", "Te", "Cd", "Cd", "Cd", "Cd", "Te", "Te", "Te", "Te", "Zn", "Zn", "Zn", "Zn", "Te", "Te", "Te", "Te", "Cd", "Cd", "Cd", "Cd", "Te", "Te", "Te", "Te", "Zn", "Zn", "Zn", "Zn", "Te", "Te", "Te", "Te", "Cd", "Cd", "Cd", "Cd", "Te", "Te", "Te", "Te", "Zn", "Zn", "Zn", "Zn", "Te", "Te", "Te", "Te", "Cd", "Cd", "Cd", "Cd", "Te", "Te", "Te", "Te", "Zn", "Zn", "Zn", "Te", "Te", "Te", "Sc", "Zn", "Te", "Te", "As", "Sc", "As", "Sc", "As", "Sc", "Sc", "Sc", "As", "Sc", "As", "Sc", "Sc", "As", "Sc", "Sc", "As", "As", "Sc", "As", "Sc", "As", "Sc", "As", "Sc", "As", "Sc", "As", "Sc", "As", "Sc", "As", "Sc", "As", "Sc", "As", "Sc", "As"], "cartesian_positions_angstrom": [[7.99, 1.667, -16.441], [0.823, 7.058, -16.442], [4.415, 8.83, -16.452], [5.289, 2.579, -16.5], [8.877, 4.371, -16.492], [2.627, 3.463, -16.41], [6.186, 5.246, -16.397], [7.078, 7.901, -16.493], [1.75, 0.805, -16.491], [3.508, 6.137, -16.463], [8.009, 1.674, -13.898], [4.372, 8.656, -13.897], [0.985, 7.039, -13.884], [2.632, 3.697, -13.788], [6.031, 5.242, -13.773], [3.513, 6.198, -13.616], [8.819, 4.391, -13.508], [5.267, 2.463, -13.424], [7.12, 7.917, -13.278], [1.771, 0.845, -13.263], [2.555, 5.581, -11.054], [2.199, 2.866, -10.793], [6.743, 6.101, -10.77], [6.491, 3.387, -10.795], [0.223, 6.686, -9.448], [8.777, 2.22, -9.393], [4.451, 6.746, -9.253], [4.448, 2.199, -9.21], [0.002, -0.038, -7.911], [0.009, 4.474, -7.898], [4.465, -0.005, -7.774], [4.463, 4.482, -7.813], [6.702, 8.936, -6.376], [6.702, 4.468, -6.376], [2.234, 0.0, -6.376], [2.234, 4.468, -6.376], [6.702, 6.702, -4.653], [6.702, 2.234, -4.653], [2.234, 6.702, -4.653], [2.234, 2.234, -4.653], [8.936, 6.702, -2.929], [0.0, 2.234, -2.929], [4.468, 6.702, -2.929], [4.468, 2.234, -2.929], [0.0, 0.0, -1.464], [0.0, 4.468, -1.464], [4.468, 0.0, -1.464], [4.468, 4.468, -1.464], [6.702, 8.936, 0.0], [6.702, 4.468, 0.0], [2.234, 0.0, 0.0], [2.234, 4.468, 0.0], [6.702, 6.702, 1.724], [6.702, 2.234, 1.724], [2.234, 6.702, 1.724], [2.234, 2.234, 1.724], [8.936, 6.702, 3.447], [0.0, 2.234, 3.447], [4.468, 6.702, 3.447], [4.468, 2.234, 3.447], [0.0, 0.0, 4.912], [0.0, 4.468, 4.912], [4.468, 0.0, 4.912], [4.468, 4.468, 4.912], [6.702, 8.936, 6.376], [6.702, 4.468, 6.376], [2.234, 0.0, 6.376], [2.234, 4.468, 6.376], [6.806, 6.7, 8.092], [6.868, 2.237, 8.07], [2.067, 6.674, 8.152], [2.151, 2.242, 8.054], [4.502, 2.279, 9.62], [8.855, 6.935, 9.945], [0.056, 2.138, 9.902], [4.486, 6.575, 9.804], [-0.166, 4.577, 10.92], [4.012, 8.936, 10.72], [4.531, 4.312, 11.334], [2.113, 4.615, 12.624], [2.507, 0.44, 12.751], [6.758, 3.69, 12.704], [0.331, 2.368, 12.963], [2.013, 7.011, 13.622], [5.946, 0.26, 15.439], [7.799, 5.805, 15.596], [0.535, 2.156, 15.63], [6.777, 3.07, 15.81], [4.188, 3.856, 15.758], [3.18, 1.275, 15.852], [2.403, 7.463, 15.924], [1.666, 4.734, 15.902], [4.931, 6.438, 16.04], [8.779, 8.473, 16.042], [6.852, 2.996, 18.474], [0.581, 2.125, 18.539], [3.261, 1.19, 18.491], [4.167, 3.848, 18.554], [5.934, 0.331, 18.574], [1.477, 4.759, 18.53], [7.757, 5.666, 18.612], [2.368, 7.428, 18.644], [5.067, 6.566, 18.578], [8.626, 8.373, 18.58], [8.625, 8.355, 21.288], [4.164, 3.875, 21.225], [5.056, 6.556, 21.283], [0.584, 2.093, 21.213], [1.486, 4.763, 21.255], [5.943, 0.31, 21.221], [6.843, 2.99, 21.236], [2.371, 7.453, 21.273], [3.258, 1.198, 21.245], [7.737, 5.667, 21.25], [5.948, 0.313, 23.914], [1.482, 4.766, 23.946], [2.368, 7.446, 23.952], [6.841, 2.988, 23.942], [7.733, 5.67, 23.941], [3.265, 1.196, 23.946], [4.162, 3.872, 23.91], [8.624, 8.35, 23.964], [0.584, 2.086, 23.903], [5.053, 6.558, 23.953]]}}, {"contact_face": "(111)", "contact_strains_percent": [-2.1, -5.8], "area_angstrom2": 59.9, "formula": "As20Cd12Sc25Te29Zn11", "electron_barrier_eV": 0.55, "hole_barrier_eV": 0.93, "interface_energy_J_per_m2": 0.21, "rough_electron_barriers_at_the_semiconductors_upper_and_lower_faces_from_the_field_in_its_middle_eV": [1.49, -0.4], "k_mesh": [4, 4, 1], "largest_force_eV_per_angstrom": 0.042, "relaxation_settled": true, "thickest_mixed_layer_angstrom": 0.0, "contact_atoms": 45, "contact_atoms_over_3.6_angstrom_from_the_semiconductors": 35, "structure_from_the_learned_potential": {"lattice_angstrom": [[4.468, 4.468, 0.0], [-8.936, 4.468, 0.0], [5.399, 0.443, 43.006]], "species": ["Sc", "Sc", "Sc", "Sc", "Sc", "As", "As", "As", "As", "As", "Sc", "Sc", "Sc", "Sc", "Sc", "Te", "Te", "Te", "Te", "Cd", "Cd", "Cd", "Te", "Te", "Te", "Zn", "Zn", "Zn", "Te", "Te", "Te", "Cd", "Cd", "Cd", "Te", "Te", "Te", "Zn", "Zn", "Zn", "Te", "Te", "Te", "Cd", "Cd", "Cd", "Te", "Te", "Te", "Zn", "Zn", "Zn", "Te", "Te", "Te", "Cd", "Cd", "Cd", "Te", "Te", "Te", "Zn", "Zn", "Te", "Te", "Te", "Te", "Sc", "Sc", "Sc", "Sc", "Sc", "As", "As", "As", "As", "As", "Sc", "Sc", "Sc", "Sc", "Sc", "As", "As", "As", "As", "As", "Sc", "Sc", "Sc", "Sc", "Sc", "As", "As", "As", "As", "As"], "cartesian_positions_angstrom": [[-4.445, 6.707, -18.284], [-5.35, 3.105, -18.261], [-1.798, 3.993, -18.26], [1.782, 4.878, -18.257], [0.883, 1.326, -18.254], [-5.913, 5.25, -16.618], [-2.378, 6.063, -16.592], [-3.269, 2.447, -16.572], [0.232, 3.412, -16.565], [3.84, 4.288, -16.566], [-7.382, 3.747, -15.178], [-3.853, 4.477, -15.118], [2.231, 2.813, -15.082], [-1.214, 1.874, -14.949], [-0.34, 5.485, -14.93], [-5.438, 3.242, -13.166], [0.864, 1.102, -13.142], [1.787, 4.755, -12.976], [-1.983, 4.189, -12.959], [2.194, 2.503, -11.085], [-2.174, 6.376, -10.99], [-2.212, 2.226, -10.898], [-4.483, 6.707, -9.445], [0.035, 2.266, -9.258], [0.005, 6.676, -9.236], [-4.48, 4.49, -7.824], [0.014, -0.007, -7.828], [0.003, 4.465, -7.762], [-6.702, 4.468, -6.376], [2.234, 4.468, -6.376], [-2.234, 4.468, -6.376], [-2.234, 6.702, -4.653], [-6.702, 6.702, -4.653], [-2.234, 2.234, -4.653], [-4.468, 2.234, -2.929], [-4.468, 6.702, -2.929], [0.0, 2.234, -2.929], [-4.468, 4.468, -1.464], [0.0, 0.0, -1.464], [0.0, 4.468, -1.464], [-6.702, 4.468, 0.0], [2.234, 4.468, 0.0], [-2.234, 4.468, 0.0], [-2.234, 6.702, 1.724], [-6.702, 6.702, 1.724], [-2.234, 2.234, 1.724], [-4.468, 2.234, 3.447], [-4.468, 6.702, 3.447], [0.0, 2.234, 3.447], [-4.468, 4.468, 4.912], [0.0, 0.0, 4.912], [0.0, 4.468, 4.912], [-6.702, 4.468, 6.376], [2.234, 4.468, 6.376], [-2.234, 4.468, 6.376], [-2.448, 6.699, 8.124], [-6.612, 6.702, 8.192], [-2.052, 2.242, 8.045], [0.022, 6.617, 9.586], [0.032, 2.167, 9.839], [-4.465, 6.747, 10.078], [-4.338, 4.346, 10.93], [0.006, 4.444, 11.028], [-2.072, 4.355, 12.919], [1.742, 5.058, 13.036], [-5.632, 3.45, 13.149], [0.809, 1.452, 13.22], [-3.447, 2.745, 14.883], [0.145, 3.606, 14.91], [-2.436, 6.259, 15.025], [3.64, 4.638, 15.07], [-6.238, 5.345, 15.169], [-0.446, 5.692, 16.568], [-4.041, 4.804, 16.575], [-1.408, 2.177, 16.592], [-7.7, 3.829, 16.621], [2.18, 3.034, 16.622], [-5.559, 3.297, 18.239], [-1.988, 4.214, 18.242], [1.587, 5.099, 18.252], [0.675, 1.513, 18.253], [-4.697, 6.849, 18.275], [0.079, 3.589, 19.868], [3.65, 4.482, 19.883], [-2.599, 6.272, 19.876], [-3.493, 2.706, 19.866], [-6.193, 5.356, 19.881], [-4.106, 4.767, 21.501], [-0.524, 5.666, 21.492], [2.146, 2.976, 21.504], [-7.687, 3.866, 21.512], [-1.422, 2.091, 21.501], [-2.018, 4.178, 23.134], [1.542, 5.054, 23.134], [-4.72, 6.832, 23.149], [-5.611, 3.262, 23.141], [0.644, 1.477, 23.149]]}, "structure_relaxed_in_r2scan": {"lattice_angstrom": [[4.468, 4.468, 0.0], [-8.936, 4.468, 0.0], [5.4, 0.441, 42.932]], "species": ["Sc", "Sc", "Sc", "Sc", "Sc", "As", "As", "As", "As", "As", "Sc", "Sc", "Sc", "Sc", "Sc", "Te", "Te", "Te", "Te", "Cd", "Cd", "Cd", "Te", "Te", "Te", "Zn", "Zn", "Zn", "Te", "Te", "Te", "Cd", "Cd", "Cd", "Te", "Te", "Te", "Zn", "Zn", "Zn", "Te", "Te", "Te", "Cd", "Cd", "Cd", "Te", "Te", "Te", "Zn", "Zn", "Zn", "Te", "Te", "Te", "Cd", "Cd", "Cd", "Te", "Te", "Te", "Zn", "Zn", "Te", "Te", "Te", "Te", "Sc", "Sc", "Sc", "Sc", "Sc", "As", "As", "As", "As", "As", "Sc", "Sc", "Sc", "Sc", "Sc", "As", "As", "As", "As", "As", "Sc", "Sc", "Sc", "Sc", "Sc", "As", "As", "As", "As", "As"], "cartesian_positions_angstrom": [[-4.447, 6.709, -18.255], [-5.351, 3.112, -18.251], [-1.796, 3.99, -18.234], [1.772, 4.877, -18.223], [0.882, 1.334, -18.232], [-5.933, 5.229, -16.606], [-2.377, 6.067, -16.584], [-3.28, 2.467, -16.551], [0.247, 3.398, -16.53], [3.838, 4.295, -16.54], [-7.392, 3.727, -15.165], [-3.861, 4.512, -15.122], [2.265, 2.794, -15.07], [-1.234, 1.868, -14.966], [-0.356, 5.485, -14.961], [-5.438, 3.263, -13.167], [0.853, 1.088, -13.138], [1.757, 4.748, -12.953], [-1.979, 4.194, -12.936], [2.21, 2.488, -11.134], [-2.166, 6.38, -11.013], [-2.19, 2.208, -10.925], [-4.479, 6.71, -9.455], [0.052, 2.268, -9.261], [0.017, 6.674, -9.242], [-4.482, 4.488, -7.842], [0.012, -0.003, -7.845], [0.001, 4.467, -7.776], [-6.702, 4.468, -6.376], [2.234, 4.468, -6.376], [-2.234, 4.468, -6.376], [-2.234, 6.702, -4.653], [-6.702, 6.702, -4.653], [-2.234, 2.234, -4.653], [-4.468, 2.234, -2.929], [-4.468, 6.702, -2.929], [0.0, 2.234, -2.929], [-4.468, 4.468, -1.464], [0.0, 0.0, -1.464], [0.0, 4.468, -1.464], [-6.702, 4.468, 0.0], [2.234, 4.468, 0.0], [-2.234, 4.468, 0.0], [-2.234, 6.702, 1.724], [-6.702, 6.702, 1.724], [-2.234, 2.234, 1.724], [-4.468, 2.234, 3.447], [-4.468, 6.702, 3.447], [0.0, 2.234, 3.447], [-4.468, 4.468, 4.912], [0.0, 0.0, 4.912], [0.0, 4.468, 4.912], [-6.702, 4.468, 6.376], [2.234, 4.468, 6.376], [-2.234, 4.468, 6.376], [-2.444, 6.696, 8.137], [-6.622, 6.703, 8.203], [-2.058, 2.245, 8.056], [0.022, 6.602, 9.598], [0.029, 2.144, 9.838], [-4.469, 6.745, 10.077], [-4.348, 4.337, 10.945], [0.002, 4.415, 11.06], [-2.073, 4.364, 12.925], [1.75, 5.068, 13.046], [-5.658, 3.453, 13.159], [0.809, 1.46, 13.23], [-3.445, 2.762, 14.892], [0.172, 3.615, 14.931], [-2.435, 6.256, 15.054], [3.649, 4.64, 15.098], [-6.238, 5.345, 15.173], [-0.442, 5.7, 16.571], [-4.046, 4.807, 16.572], [-1.403, 2.178, 16.592], [-7.688, 3.843, 16.621], [2.186, 3.031, 16.619], [-5.559, 3.296, 18.26], [-1.979, 4.224, 18.248], [1.596, 5.107, 18.258], [0.678, 1.52, 18.275], [-4.697, 6.852, 18.274], [0.082, 3.594, 19.849], [3.653, 4.478, 19.867], [-2.602, 6.273, 19.865], [-3.487, 2.71, 19.848], [-6.192, 5.359, 19.867], [-4.104, 4.77, 21.489], [-0.521, 5.672, 21.476], [2.149, 2.977, 21.493], [-7.689, 3.866, 21.502], [-1.421, 2.093, 21.484], [-2.019, 4.176, 23.105], [1.544, 5.06, 23.102], [-4.725, 6.827, 23.12], [-5.606, 3.265, 23.11], [0.646, 1.476, 23.12]]}}], "notes_on_the_results": {"notes": ["in cells 1 and 2 the two interfaces together are rich in the semiconductor's anions, as the search could choose among a face's endings and add atoms; a real contact with fewer to draw on could have another barrier", "at electron barriers under 0.16 eV the Fermi level is inside r²SCAN's own conduction band, whose electrons may hold the barrier up", "in 1 of its 2 cells the two crystals have mixed, so the interface isn't abrupt: the barrier there is that of the mixed layer found, and not of the contact's own crystal and face, and the interface energy includes the heat of that reaction, as far as this thin cell and short search let it go", "the search could add or remove atoms at the chemical potentials given, as if from a reservoir, and the interface energy includes what that gained; had the two crystals been their only source, with pure elements left over or the alloy's proportions shifted, the same cells would give 1.70 J/m², or less if those elements reacted in turn", "along (001) this ordered alloy is a stack of pure planes, and the search tried only three of each face's four endings, so which parent compound's layer meets the contact, and a surplus of up to a plane, may come from that limit or from only a slight preference"]}, "run_times": ["structure search with the learned potential PET-MAD, 2 runs (97 to 124 atoms): 428 to 509 s each on 16 vCPUs (AMD EPYC).", "r²SCAN relaxation in our DFT code, 2 runs (97 to 124 atoms): 109 to 181 s each on 16 vCPUs (AMD EPYC).", "r²SCAN single point in our DFT code (124 atoms): 298 s on 60 vCPUs (AMD EPYC).", "r²SCAN single point in our DFT code (97 atoms): 146 s on 16 vCPUs (AMD EPYC)."]}